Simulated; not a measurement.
{"formula": "Rb2ZnCl4", "space_group": "Pnma", "property": "band gap under pressure", "method": {"name": "r²SCAN+rVV10, from cells of slightly less and more volume with the shape and atoms relaxed, at 0 K", "program": "dft", "known_error": "In our tests of r²SCAN on nine mostly stiff crystals without moments, the gap's dE/d ln V was on average 1.0 eV from the measured one and its dE/dP 7 meV per GPa, though a soft crystal's error per GPa can be many times that."}, "notes": ["The remaining notes are on the crystal's structure and ground state.", "The gap of a halide in r²SCAN+rVV10 is typically 25 to 35% too narrow, by our tests."], "caution": "Some of these results are doubtful; see the notes after them.", "structure": {"cell": {"a": 9.23, "b": 7.092, "c": 12.513}, "sites": [["Rb", "4c", 0.0201, 0.25, 0.1743], ["Rb", "4c", 0.3726, 0.25, 0.9128], ["Zn", "4c", 0.2737, 0.25, 0.5763], ["Cl", "4c", 0.0161, 0.25, 0.9088], ["Cl", "4c", 0.1853, 0.25, 0.4074], ["Cl", "8d", 0.1757, 0.506, 0.6541]], "relaxed_in": "r²SCAN+rVV10", "starting_structure": "a calculated one from the Materials Project"}, "values": {"gap_slope_with_pressure_meV_per_GPa": 52.9, "gap_slope_with_log_volume_eV": -0.87, "least_direct_gap_slope_with_log_volume_eV": -0.87, "hydrostatic_bulk_modulus_GPa": 16.4}, "ground_state": {"method": "r²SCAN+rVV10", "program": "dft", "energy_above_hull_meV_per_atom": 0, "band_gap_eV": 5.15, "magnetic_order": "none"}, "notes_on_the_results": {"notes": ["With 2% less and more volume (steps of 0.02 in ln V), and the shape and atoms relaxed, the pressure changes by +0.35 and −0.30 GPa, which is a bulk modulus of 16.4 GPa. Each 1% of volume changes a by 0.17%, b by 0.32% and c by 0.51%.", "The r²SCAN+rVV10 gap changes by +17 meV when squeezed and by −17 meV when stretched, so dE/d ln V is −0.87 eV and dE/dP is 52.9 meV per GPa.", "The gap stays direct, so the least direct gap has nearly the same slope.", "Its elastic constants didn't settle whether the structure is mechanically stable, and these results are for it with its symmetry kept.", "A slope of under 1 eV in the volume is within the method's error, so even its sign is unsure."]}, "run_times": {"this_property": ["r²SCAN+rVV10 relaxation in a fixed cell, 6 runs (28 atoms, 48 k-points): from 16 s (1 step) to 36 s (4 steps) on 16 vCPUs (AMD EPYC), summing to 2.6 min.", "r²SCAN+rVV10 single point with band energies, 3 runs (28 atoms, 12 k-points, bands at 19 k-points): 11 to 13 s each on 16 vCPUs (AMD EPYC), summing to 35 s.", "Together these used 52 vCPU-minutes."]}}